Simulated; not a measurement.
{"formula": "Y3CuO6", "space_group": "P-1", "property": "point defect", "of": {"defect": "Cl on O's site", "site": ["O", "2i", 0.1499, 0.2904, 0.388]}, "method": {"name": "r²SCAN supercell at one k-point, searched from several starting structures in PBEsol, corrected for its size, and set against HSE06's band edges", "program": "VASP 6.6.1, with our DFT code for the band edges and the permittivity, and pydefect 0.10.1 for the correction", "known_error": "Twenty donors' levels were 0.15 eV from measured ones on average, but the seven deeper than 0.1 eV were 0.4 off and the worst 1.4; formation energies were 0.5 eV off for Schottky and Frenkel pairs, nearly all in halides, and a like calculation of neutral oxygen vacancies was 0.8 eV off."}, "notes": ["Only the nearest neighbours are listed, so longer bonds may be left out.", "The remaining notes are on the crystal's structure and ground state.", "In our tests on oxides and fluorides of Cu or Ag that is beyond divalent, the gap in r²SCAN was typically 45 to 65% narrower than HSE06's, which may itself be too wide."], "caution": "Some of these results are doubtful; see the notes after them.", "values": {"host_band_gap_eV": 2.26, "stable_charges": [1, 0], "transition_levels": [{"charges": "+1/0", "above_valence_band_eV": 1.35, "below_conduction_band_eV": 0.9}], "formation_energy_with_fermi_level_at_valence_band_top_eV": {"+1": 1.24, "0": 2.59}, "formation_energy_with_fermi_level_in_mid_gap_eV": 2.37, "growth_for_these_energies": {"chemical_potentials_from_elements_at_0_K_eV": {"Cl": -1.2, "O": -0.02}, "in_equilibrium_with": ["the phases into which the crystal would decompose, in its place", "Cl₂ gas at 1000 K and 1 bar", "solid Y₂O₃ from the Materials Project", "solid Y₂O₂(O₂) (structure by analogy)"]}, "unpaired_electrons": {"+1": 0, "0": 1}, "capture_of_a_carrier": {"charge_before": 0, "captures": "hole", "zero_phonon_line_eV": 1.35, "relaxation_energy_eV": 0.61, "mean_phonon_energy_meV": 55, "huang_rhys_factor": 11.1, "classical_barrier_to_nonradiative_capture_eV": 0.23, "emission_peak_if_radiative_eV": 0.75, "emission_width_at_300_K_eV": 0.48}}, "structure": {"cell": {"a": 3.579, "b": 5.394, "c": 6.826, "alpha": 91.11, "beta": 102.29, "gamma": 91.53}, "sites": [["Y", "1a", 0, 0, 0], ["Y", "2i", 0.3908, 0.468, 0.73], ["Cu", "1b", 0, 0, 0.5], ["O", "2i", 0.1236, 0.8049, 0.302], ["O", "2i", 0.1499, 0.2904, 0.388], ["O", "2i", 0.4798, 0.7428, 0.9788]], "relaxed_in": "r²SCAN", "starting_structure": "a calculated one from the Open Quantum Materials Database"}, "ground_state": {"method": "r²SCAN", "program": "our DFT code", "energy_above_hull_meV_per_atom": 20, "magnetic_order": "none"}, "notes_on_the_results": {"notes": ["Charges from +1 to −1 were calculated, in a supercell of 60 atoms whose images lie 9.9 Å apart. There, at one mean-value k-point, away from Γ, VASP relaxed eleven defect structures with PBEsol, and then, with r²SCAN, the best at each charge that the defect held. A relaxation stops, often at its first step in the second functional, once it is predicted to gain under 4 meV more in the first or 8 meV in the second, and that gain is counted. One that runs out of steps may have up to 50 meV left. The size correction (after Kumagai and Oba) uses a static permittivity of 12 to 21 by axis. Of three sites it is on the one that is lowest at a charge of +1, by 0.08 and 0.10 eV in PBEsol. Its other charges were started only there, and on another site its levels may differ.", "Aligned by the mean electrostatic potential, HSE06's valence-band top lies 0.73 eV below r²SCAN's, and its conduction-band bottom 0.46 eV above r²SCAN's, whose gap is 1.07 eV with the supercell's settings. Unless it is said below, a deep level stays put while those edges move, so its depth changes by that edge's shift.", "At a charge of +1, it has 1 Cu at 2.09 Å and 4 Y at 2.60 to 2.98 Å, where O had 1 Cu at 1.87 Å and 4 Y at 2.35 to 2.99 Å. At a charge of 0, with one unpaired electron and 57% of the atoms' spin on one Cu, it has 1 Cu at 2.19 Å and 4 Y at 2.56 to 2.93 Å, where O had 1 Cu at 1.87 Å and 4 Y at 2.35 to 2.99 Å.", "By these energies the crystal can't form from O₂ at 1000 K and 1 bar (−1.10 eV for O), so, of the growths that its competing phases allow, the one that needs the least of that gas is taken, whether or not it is the best. These energies put the crystal 20 meV per atom above its competing phases of other formulas, which is within the functional's error, so it is taken as level with them, which narrows the chemical potentials' range or fixes them.", "At a charge of 0 the defect can capture a hole from the valence-band top, which frees 1.35 eV. The atoms then move, by 1.5 amu^½ Å in mass-weighted distance, and give 0.61 eV to phonons, so the emission peaks at 0.75 eV. Of that relaxation, 0.22 eV is the correction for the cell's size, mostly for the ions' polarisation beyond it. The motion and its forces are only those within the cell. By the forces that set off that motion, the phonons' mean energy is 55 meV, and so the Huang–Rhys factor is 11. That makes the band 0.43 eV wide at half its height in the cold, and 0.48 eV at 300 K. The two states' parabolas cross 0.23 eV up, which is the classical barrier to capture without light. Any error in HSE06's gap passes into these energies. Stiff modes rule the phonons' mean energy, so the Huang–Rhys factor is a lower bound. The hole is taken from its band's edge, though by this method it first traps itself in this crystal, by at least 0.58 eV, which would lower the zero-phonon line by as much. In our tests in GaN, this method's emission peaks were 0.15 to 0.9 eV too low.", "At a charge of −1 the extra electrons spread widely from each of the search's usual starting structures that settled in PBEsol, whose conduction band lies too low. So three distorted starting structures were relaxed again at a k-point where that band lies 0.23 eV higher. None gave a settled structure with those electrons localised in the gap. A DX centre isn't ruled out."]}, "run_times": {"this_property": ["Our DFT code, r²SCAN single point (10 atoms, 84 k-points): 9 s on 4 vCPUs (AMD EPYC).", "Our DFT code, HSE06 single point with band energies (10 atoms, 128 k-points, bands at 1 k-point): 2.6 min on 16 vCPUs (AMD EPYC).", "Our DFT code, r²SCAN single point with band energies (10 atoms, 144 k-points, bands at 4 k-points): 10 s on 4 vCPUs (AMD EPYC).", "Our DFT code, r²SCAN DFPT Γ-point phonons, permittivity and Born charges with their ground state (10 atoms, 192 k-points, further k-points of its own for the field's response): 38 s on 16 vCPUs (Intel Xeon).", "pydefect, finite-size charge corrections, 12 runs: 2 to 3 s each on 4 vCPUs, summing to 29 s.", "Its runs, timed or not, include those on the perfect crystal, and any on an element, but not those behind its hull of competing phases."]}}